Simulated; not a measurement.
{"fragment": "Me-amd", "formula": "C4H9N2", "covered_by": "CN*, 8 in the cell, or 4.9 a nm²", "abbreviations": {"Me-amd": "N,N'-dimethylacetamidinate, C4H9N2"}, "face": "NiAl(110)", "about": "Part of a network of reactions for the thermal atomic layer deposition of NiAl on itself. The slab was cut from the crystal at rev-vdW-DF2's lattice (a = 2.881 Å), and is 6.2 Å thick, with its lowest 50% of atoms held and Al and Ni outermost. In rev-vdW-DF2 it had the lowest surface energy of 8 endings of 5 low-index faces that aren't polar, each in its smallest cell, at chemical potentials midway between those of the film's equilibria with its two neighbouring solids. In rev-vdW-DF2's tests of this slab with Cl, CO and an adatom, a finer k-mesh than the energies' moved an energy of adsorption by up to 0.02 eV (1.2%), a wider cell (where the site was the same) by 0.01 eV (1.1%), and more held layers by 0.04 eV (2.9%), where the percentages are of those energies' mean size.", "method": "Plane-wave PAW DFT in our DFT code. rev-vdW-DF2 made the structures and vibrations, from starts that learned potentials proposed, and r²SCAN+rVV10, optB88-vdW and RPBE are single points on those structures. optB88-vdW is close kin to rev-vdW-DF2, so their agreement shows little. RPBE has no dispersion, so it binds large fragments too weakly, to the slab and to each other. A star marks what is adsorbed. Energies are electronic, with no zero-point energy unless they say so. PET-MAD ran with D3 dispersion. The slab is Al56Ni56, with its lowest 56 atoms held, in a cell of 1.64 nm² by 25 Å, with a dipole correction. Its k-mesh is 2×2 shifted for structures and 3×3 for energies, which are extrapolated from a Gaussian smearing of 0.2 eV. Each energy had a search for lower electronic states. rev-vdW-DF2's also tested for a magnet, and the other methods have spin only where it found one. In a bond or a structure the slab's atoms are marked (s) and the layer's (l), and z is from the slab's highest atom under the layer alone. Atoms count as bonded within 1.22 times the sum of their covalent radii plus 0.1 Å, and hollows of different stacking aren't told apart. Wavenumbers are with the slab held still, so by the reduced mass the stretch of a bond to one of its atoms is too low, by up to about half where that atom is much the lighter. The layer is held still too, so the stretch of a heavy atom's bond to one of its light atoms can be several times too low. The layer's copies are spectators, and whatever the equation names is added to them. Every structure has that same count, which stay whole on the slab but are arranged anew, and its energy is taken against the layer alone, as its own search arranged it, which needn't be the lowest way. What is added can squeeze the spectators into the rest of a small cell, which can cost more than on a wide face at this coverage. Only a metal atom that is added, bare or in a complex, may bond to spectators, and not if one of its ligands is their like. Any other bond to one counts as another species, and so as another step. Whether such a layer would form, or last at a process's temperature, isn't tested here.", "the_layer_alone_in_rev-vdW-DF2": {"copies_by_their_bonds": {"C to 1 Al and 1 Ni; N to 1 Al": 4, "C to 1 Al and 2 Ni; N to 1 Al and 2 Ni": 3, "C to 1 Al and 2 Ni; N to 1 Al and 1 Ni": 1}}, "known_errors": ["Against 9 binding energies of H, O and small molecules on Ru, Rh and Ir, derived from measurements, the mean absolute error was 0.33 eV (29% of the mean size) in rev-vdW-DF2, 0.49 (43%) in r²SCAN+rVV10, 0.33 (29%) in optB88-vdW and 0.29 (25%) in RPBE. In rev-vdW-DF2, all of them were too strong. RPBE's error is mostly that of NH₃ and two alkanes, which it binds too weakly or not at all. In rev-vdW-DF2, 7 differences between them of over 0.2 eV (0.61 on average) were 25% off, and 100% had the right sign. So rev-vdW-DF2 missed our pass mark (0.2 eV and 25%, with differences under 50% off and 85% right in sign). Trends between faces are barely tested. No measured case had a halogen, a precursor or a large ligand, or was on Mo or a compound.", "That check is of clean faces. Among spectators only two values were checked, water's binding among O on Ru and CO's barrier to burning among O on Rh (with 0.44 of a layer, against the measured 0.5), and the mean absolute error was 0.18 eV (20% of the mean size) in rev-vdW-DF2, 0.33 (37%) in r²SCAN+rVV10, 0.18 (21%) in optB88-vdW and 0.27 (30%) in RPBE. These are too few for a pass.", "A lower arrangement may exist. A fragment that is no step's reactant has seldom had such a start.", "Of 161 random states and tops on covered faces, a search twice as long from another seed found one lower by over 0.1 eV for 29 (18%), by 1.12 eV at most, and only a higher one for 25. It found one for 1 of the 2 that had none.", "In 14 random cases with no spin in the narrower cells, VASP's r²SCAN+rVV10 gave the saddles' heights over their two ends within 0.008 eV of this program's on average (1.0% of their mean size), and 0.04 eV at worst."], "search": "The learned potential PET-MAD relaxed 70 starts, and then 32 changes to the lowest. Some were set aside, as it bonded to a spectator (7 starts). Another learned potential relaxed the lowest again. DFT relaxed 4 of the proposed structures.", "reaction": "4 CH4(g) + 2 NH3(g) → Me-amd* + 6.5 H2(g)", "its_energy_eV": {"covered": {"rev-vdW-DF2": 2.79, "r²SCAN+rVV10": 3.35, "optB88-vdW": 2.54, "RPBE": 4.84, "range": "2.30 eV, 68% of their mean size (0.81 eV without RPBE)", "signs": "agree"}, "clean": {"rev-vdW-DF2": 3.18, "r²SCAN+rVV10": 3.71, "optB88-vdW": 2.98, "RPBE": 5.06}}, "rise_from_the_clean_face_eV": {"rev-vdW-DF2": -0.4, "r²SCAN+rVV10": -0.36, "optB88-vdW": -0.44, "RPBE": -0.22, "range": "0.22 eV, 62% of their mean size (0.08 eV without RPBE)", "signs": "agree"}, "in_rev-vdW-DF2": {"bonded": "N to 1 Al (×2)", "bonded_on_the_clean_face": "N to 1 Al (×2)", "bonds_to_the_slab_Å": {"N5–Al(s)": [1.95], "N11–Al(s)": [1.94]}, "own_bonds_Å": {"C1–N5": 1.47, "N5–C6": 1.34, "C6–C7": 1.51, "C6–N11": 1.34, "N11–C12": 1.47}, "bader_charge_e": -0.79, "bader_charges_e": {"C1": 0.33, "N5": -1.34, "C6": 1.02, "C7": 0.01, "N11": -1.35, "C12": 0.31}, "work_function_eV": {"the_layer_alone": 5.53, "with_it": 4.73}, "to_the_nearest_spectators_Å": ["H4–N(l) 2.39", "C1–C(l) 3.20", "N11–C(l) 3.20"], "structure_Å": "C1 0.00 0.00 3.02; H2 0.57 -0.58 3.76; H3 -0.61 0.75 3.54; H4 0.73 0.55 2.42; N5 -0.81 -0.87 2.16; C6 -1.68 -1.68 2.77; C7 -1.74 -1.69 4.27; H8 -2.66 -2.15 4.64; H9 -1.69 -0.67 4.66; H10 -0.88 -2.24 4.69; N11 -2.50 -2.49 2.07; C12 -3.18 -3.56 2.80; H13 -2.51 -4.07 3.50; H14 -4.08 -3.21 3.34; H15 -3.50 -4.33 2.08; Al(s) -0.57 -0.75 0.22; Al(s) -2.81 -2.40 0.15; N(l) 2.65 -0.17 1.20; C(l) -0.55 2.66 1.33; C(l) -3.78 0.35 1.31"}, "notes": ["Some of the clean face's values are from a cell of another width."], "run_times": ["a search for a fragment's layers with the learned potential PET-MAD (168 atoms): 9,302 s on 16 vCPUs (Intel Xeon).", "anneals by molecular dynamics, and relaxations with a learned potential, and not DFT (128 atoms): 136 s on one shared H100.", "relaxations with a learned potential, and not DFT, 2 runs (128 to 143 atoms): 1 to 4 s each on one shared H100.", "rev-vdW-DF2 relaxation of a slab in our DFT code, 8 runs (128 to 143 atoms): 76 to 1,342 s each on 16 vCPUs (AMD EPYC, Intel Xeon).", "rev-vdW-DF2 single point on a slab in our DFT code, with a search for lower electronic states, 4 runs (128 to 143 atoms): 91 to 1,254 s each on 16 vCPUs (AMD EPYC, Intel Xeon).", "a search for a fragment's poses with the learned potential PET-MAD (127 atoms): 910 s on 16 vCPUs (Intel Xeon).", "a search for a fragment's poses among spectators with the learned potential PET-MAD (143 atoms): 493 s on 16 vCPUs (Intel Xeon).", "r²SCAN+rVV10 single point on a slab in our DFT code, with a search for lower electronic states, 2 runs (128 to 143 atoms): 252 to 500 s each on 16 vCPUs (AMD EPYC, Intel Xeon).", "optB88-vdW single point on a slab in our DFT code, with a search for lower electronic states, 2 runs (128 to 143 atoms): 185 to 270 s each on 16 vCPUs (Intel Xeon).", "RPBE single point on a slab in our DFT code, with a search for lower electronic states, 2 runs (128 to 143 atoms): 120 to 402 s each on 16 vCPUs (AMD EPYC, Intel Xeon).", "rev-vdW-DF2 force constants of an adsorbate by finite differences in our DFT code, 3 runs (143 atoms): 1,193 to 1,810 s each on 16 vCPUs (AMD EPYC, Intel Xeon)."]}